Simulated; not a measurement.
{"material": "amorphous Zn₇₉In₁₂Ga₉ oxide", "family": "amorphous oxide semiconductors", "design": {"base": "Zn", "second": "Ga", "second_percent": 9, "third": "In", "third_percent": 12, "fourth": null, "fourth_percent": 0}, "nominal_atomic_percent": {"Ga": 4.28, "In": 5.7, "O": 52.49, "Zn": 37.53}, "method": "One cell of this glass, which learned potentials quenched from the melt and DFT then relaxed. One cell's values scatter about the glass's. Springs kept the hot anions from pairing. So fast a quench leaves more disorder than a real glass has, and the composition may really crystallise or unmix. VASP then calculated the cells in r²SCAN+rVV10 at one k-point, without spin. A cell counts as relaxed if no force is over 0.15 eV/Å. A learned potential proposes how the ions follow a strain or a field, and directions in which it slides are pinned. That can leave one cell's modulus a fifth too high. The moduli are Voigt's averages, an upper bound. Neighbours are counted within 1.32 times the cation's usual distance to its three nearest anions, and their means are over the cations. The mean bond length averages each kind of bond's median. The formation energy is from the elements' crystals and molecules, whose runs had their own cutoff and k-meshes, with no correction. The electrons' responses are plain r²SCAN's. The spectrum is of independent electrons on a finer mesh, with the empty bands raised by HSE06's shift. Tauc's line is fitted where α is 30,000 to 200,000 per cm, and no gap is given where it ends well below the cells' lowest transitions. The index is at 633 nm, from ε∞ in a finite field, with that spectrum's dispersion.", "check_against_measurements": {"summary": "Against measurements on dense films and bulk glasses of oxides and oxynitrides, this method's mean error, and its root-mean-square error in a change, were: density 1% low and 5% (45 cases); Young's modulus 18% low and 21% (29 cases); index 1% high and 3% (34 cases); dielectric constant κ 3% low and 37% (76 cases); Tauc gap 13% low and 23% (31 cases, and 1 with no value). Over amorphous materials of all sorts, they were 1% high and 2% for 50 bond lengths, and 1% high and 13% for 53 coordination numbers. No formation energy or thermal conductivity was compared.", "properties": {"density": {"bar": "met", "least_change_taken_as_resolved": "12%"}, "Young's modulus": {"bar": "missed, with an error in a change of 21% (23% among films), against a bar of 11% and 64% for predicting no change", "least_change_taken_as_resolved": "26%"}, "refractive index": {"bar": "missed, with an error in a change of 4.1% among films, against a bar of 3.5% and 19% for predicting no change", "least_change_taken_as_resolved": "7%"}, "dielectric constant κ": {"bar": "missed, with an error in a change of 37% (45% among films), against a bar of 15% and 90% for predicting no change", "least_change_taken_as_resolved": "57%"}, "mean bond length": {"bar": "missed, with an error in a change of 2.7% among films, against a bar of 2% and 22% for predicting no change", "least_change_taken_as_resolved": "4%"}, "mean coordination number": {"bar": "missed, with an error in a change of 13% (15% among films), against a bar of 10% and 69% for predicting no change", "least_change_taken_as_resolved": "17%"}}}, "atoms_in_the_cell": {"Ga": 4, "In": 6, "O": 52, "Zn": 37}, "density_g_per_cm3": 5.589, "youngs_modulus_gpa": 87.224, "mean_coordination": 4.319, "mean_bond_length_angstrom": 2.0, "formation_energy_ev_per_atom": -1.609, "bulk_modulus_gpa": 113.779, "shear_modulus_gpa": 31.782, "failures": [], "structure_from_the_learned_potential": {"cubic_cell_side_angstrom": 10.816, "positions_angstrom": {"Ga": [[2.196, 9.282, 1.424], [0.952, 4.428, 2.368], [7.545, 10.588, 2.637], [3.522, 9.622, 6.962]], "In": [[7.424, 6.109, 4.922], [5.972, 1.097, 6.959], [2.127, 7.457, 3.817], [8.693, 9.023, 7.614], [8.24, 3.066, 8.936], [0.305, 0.505, 8.027]], "O": [[1.772, 9.728, 7.993], [7.055, 4.515, 3.582], [10.073, 3.908, 10.115], [9.061, 10.179, 3.713], [5.963, 5.743, 6.448], [10.179, 9.988, 6.457], [3.997, 0.626, 7.086], [4.826, 8.804, 5.807], [0.928, 1.11, 3.379], [3.362, 5.785, 4.336], [9.573, 7.296, 0.114], [10.566, 7.446, 7.972], [3.571, 3.809, 7.061], [9.23, 6.666, 3.217], [7.448, 4.787, 0.662], [5.134, 3.235, 2.175], [6.054, 7.719, 0.564], [0.389, 7.411, 4.984], [1.783, 3.317, 1.152], [8.002, 2.015, 10.761], [8.036, 9.929, 1.014], [9.284, 2.245, 5.079], [2.127, 5.374, 9.566], [1.219, 1.645, 6.376], [8.293, 5.179, 8.594], [0.61, 4.57, 7.279], [9.53, 1.89, 7.855], [6.351, 2.77, 8.108], [1.269, 6.209, 2.042], [7.147, 1.56, 2.832], [4.082, 5.564, 1.261], [2.915, 6.546, 6.925], [0.977, 4.262, 4.26], [7.369, 8.052, 8.879], [9.036, 5.038, 5.741], [0.684, 8.932, 2.438], [8.146, 7.96, 5.738], [6.173, 9.647, 3.42], [1.605, 1.931, 9.191], [10.527, 0.918, 0.83], [4.302, 9.196, 8.639], [5.785, 6.886, 3.814], [2.359, 9.416, 5.339], [7.423, 10.54, 6.5], [9.825, 9.965, 9.266], [9.97, 3.834, 2.333], [5.218, 6.047, 9.286], [5.965, 2.47, 5.337], [2.68, 10.75, 0.477], [3.755, 0.769, 3.981], [3.48, 8.562, 2.582], [1.843, 8.177, 10.71]], "Zn": [[2.783, 2.09, 7.517], [10.429, 5.642, 4.606], [2.818, 9.758, 9.657], [6.784, 6.252, 8.132], [1.399, 6.419, 8.06], [10.697, 2.551, 3.842], [7.639, 2.888, 4.396], [5.398, 8.058, 9.543], [2.042, 0.667, 4.864], [6.854, 2.838, 1.292], [3.573, 3.65, 1.316], [7.857, 8.289, 0.044], [4.485, 6.861, 5.654], [9.769, 2.701, 0.768], [9.558, 8.397, 4.384], [2.496, 6.342, 0.397], [3.742, 5.318, 8.346], [4.173, 9.784, 4.114], [5.508, 8.093, 2.344], [0.061, 8.346, 9.774], [4.986, 5.214, 3.124], [8.401, 5.116, 2.325], [5.51, 3.867, 6.656], [5.783, 5.728, 0.318], [8.966, 0.263, 10.614], [9.726, 5.711, 7.394], [5.17, 1.874, 3.592], [2.341, 4.798, 5.802], [10.483, 3.001, 6.527], [10.456, 7.368, 1.824], [0.853, 8.688, 6.468], [9.06, 0.406, 5.488], [10.602, 10.704, 2.523], [0.972, 3.8, 9.221], [6.653, 9.137, 5.278], [9.033, 5.524, 10.387], [1.537, 1.477, 0.343]]}}, "structure_relaxed_by_dft": {"cubic_cell_side_angstrom": 10.782, "positions_angstrom": {"Ga": [[2.2, 9.267, 1.433], [0.959, 4.42, 2.353], [7.519, 10.554, 2.624], [3.508, 9.58, 6.946]], "In": [[7.402, 6.084, 4.897], [5.946, 1.071, 6.957], [2.124, 7.443, 3.822], [8.671, 8.988, 7.597], [8.2, 3.063, 8.909], [0.302, 0.504, 7.995]], "O": [[1.769, 9.687, 7.973], [7.011, 4.493, 3.563], [10.043, 3.878, 10.079], [9.025, 10.132, 3.712], [5.946, 5.719, 6.42], [10.158, 9.948, 6.431], [3.962, 0.631, 7.011], [4.825, 8.778, 5.808], [0.94, 1.096, 3.334], [3.346, 5.759, 4.325], [9.568, 7.264, 0.115], [10.515, 7.432, 7.947], [3.551, 3.814, 7.044], [9.173, 6.648, 3.216], [7.434, 4.759, 0.638], [5.098, 3.212, 2.147], [6.041, 7.692, 0.572], [0.383, 7.357, 4.978], [1.768, 3.309, 1.119], [7.956, 1.996, 10.716], [8.02, 9.883, 1.008], [9.264, 2.236, 5.055], [2.123, 5.357, 9.546], [1.201, 1.641, 6.352], [8.264, 5.164, 8.563], [0.612, 4.562, 7.251], [9.491, 1.881, 7.833], [6.307, 2.752, 8.105], [1.274, 6.207, 2.046], [7.143, 1.565, 2.821], [4.074, 5.56, 1.256], [2.897, 6.577, 6.912], [0.982, 4.225, 4.248], [7.346, 8.03, 8.86], [8.994, 4.989, 5.721], [0.683, 8.903, 2.45], [8.126, 7.912, 5.745], [6.144, 9.624, 3.42], [1.605, 1.896, 9.159], [10.479, 0.894, 0.817], [4.332, 9.251, 8.634], [5.767, 6.871, 3.818], [2.347, 9.364, 5.299], [7.413, 10.499, 6.499], [9.807, 9.936, 9.228], [9.934, 3.827, 2.323], [5.205, 6.045, 9.257], [5.955, 2.437, 5.333], [2.704, 10.745, 0.506], [3.728, 0.775, 3.94], [3.481, 8.524, 2.58], [1.849, 8.178, 10.668]], "Zn": [[2.776, 2.094, 7.488], [10.391, 5.597, 4.586], [2.819, 9.787, 9.632], [6.766, 6.25, 8.095], [1.378, 6.392, 8.042], [10.667, 2.528, 3.81], [7.618, 2.874, 4.384], [5.368, 8.049, 9.528], [2.035, 0.679, 4.849], [6.816, 2.828, 1.281], [3.562, 3.662, 1.25], [7.845, 8.236, 0.052], [4.472, 6.838, 5.635], [9.718, 2.675, 0.772], [9.537, 8.367, 4.395], [2.497, 6.353, 0.395], [3.733, 5.321, 8.319], [4.164, 9.758, 4.111], [5.488, 8.067, 2.342], [0.078, 8.331, 9.749], [4.964, 5.182, 3.124], [8.359, 5.103, 2.304], [5.491, 3.847, 6.633], [5.777, 5.705, 0.314], [8.915, 0.258, 10.551], [9.685, 5.699, 7.36], [5.161, 1.869, 3.582], [2.321, 4.77, 5.776], [10.433, 3.006, 6.497], [10.418, 7.35, 1.834], [0.855, 8.639, 6.451], [9.036, 0.406, 5.472], [10.543, 10.664, 2.515], [0.979, 3.772, 9.199], [6.646, 9.106, 5.263], [9.036, 5.506, 10.342], [1.521, 1.469, 0.362]]}}, "run_times": ["melt and quench on the learned potential PET-MAD-S 1.6 (with VASP's single points, to correct its pressure), 6 runs (99 to 101 atoms): 3,311 to 4,530 s each on 16 vCPUs (AMD EPYC).", "r²SCAN+rVV10 relaxation in VASP, 6 runs (99 to 101 atoms): 678 to 2,276 s each on 16 vCPUs (AMD EPYC, Intel Xeon).", "r²SCAN response to a field in VASP, 4 runs (99 to 101 atoms): 1,568 to 4,383 s each on 16 vCPUs (AMD EPYC, Intel Xeon).", "r²SCAN+rVV10 force constants in VASP, 4 runs (99 to 101 atoms): 1,332 to 3,797 s each on 16 vCPUs (AMD EPYC, Intel Xeon).", "r²SCAN+rVV10 elastic constants in VASP, 6 runs (99 to 101 atoms): 3,014 to 4,995 s each on 16 vCPUs (AMD EPYC).", "HSE06 levels in VASP, 4 runs (99 to 101 atoms): 209 to 443 s each on 16 vCPUs (AMD EPYC, Intel Xeon).", "r²SCAN optical spectrum in VASP, 4 runs (99 to 101 atoms): 1,200 to 2,685 s each on 16 vCPUs (AMD EPYC, Intel Xeon).", "r²SCAN response to a field in VASP (again, by damped steps, as the Born charges had missed their sum rule) (99 atoms): 4,948 s on 16 vCPUs (AMD EPYC)."]}